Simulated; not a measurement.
{"material": "amorphous Sc₀.₇Ti₀.₃O₁.₆₅ on 4H-SiC", "family": "amorphous insulators on GaN and silicon carbide", "design": {"channel": "4H-SiC", "host": "Sc", "guest": "Ti", "share": 0.3, "nitrogen": 0}, "what": "one periodic stack of amorphous Sc₀.₇Ti₀.₃O₁.₆₅ and 4H-SiC(0001), with two interfaces", "formula": "Sc26Ti11C120H24O73Si120", "method": "Quenched from the melt with the learned potential PET-MAD, and partly relaxed in r²SCAN with the channel's inner planes held. The barriers use this stack's line-up, HSE06 edges for the channel, and dielectric-dependent PBE0 edges for the vibrating glass. The channel is two mirrored halves, whose backs are capped with hydrogen and face each other across a gap.", "check_against_measurements": {"summary": "Barriers for holes were compared with 18 photoemission values from three groups, mostly of simple oxides on GaN. A change of insulator within one group's values was 0.63 eV off, against 1.03 eV for predicting no change, but among the metal oxides alone it was hardly better than predicting no change. Barriers for electrons failed the same check (1.6 eV off, no better than no change), and oxynitrides, the interface's own dipole and the other properties are unchecked.", "properties": {"barrier for holes": {"bar": "missed, with an error in a change of 0.63 eV, where 0.5 was allowed and predicting no change gives 1.03", "least_change_taken_as_resolved": "0.65 eV"}}, "failed": {"barrier for electrons": "an error in a change of 1.63 eV, against a bar of 0.50 and 1.60 for predicting no change"}}, "known_limit": "Against 12 measured cases on GaN and SiC, ten of this method's conduction edges were within about 0.8 eV, as often high as low. MgO's was about 3 eV too low, and that of an oxide of Al and Ti 1.5 eV too high. So a change in the barrier for electrons between insulators was no better than predicting none.", "caveats": ["By our own rule, a cell is partly crystallised if its cations' strongest Bragg peak is over half a perfect crystal's. Glassy ones have 0.15 to 0.4 of it, and some lie between.", "The hybrid's gaps of these glasses can miss those of real films by about 2 eV either way. Silica's is 9.9 eV against a measured 8.9 (Afanas'ev and Stesmans, 2000), and MgO's barriers on GaN are 2.3 eV for holes and 0.1 for electrons, against a measured 1.2 and 2.8 (Supardan and colleagues, 2019)."], "quench_ps": 13.8, "partly_crystallised": false, "strongest_bragg_peak_of_the_cations": 0.433, "barriers_ev": {"electrons": 0.04, "holes": 2.071}, "r2scan_gap_at_one_k_point_ev": 1.985, "largest_force_left_ev_angstrom": 0.061, "structure_from_learned_potential": {"lattice_angstrom": [[9.228, 5.328, 0.0], [-9.228, 5.328, 0.0], [0.0, 0.0, 43.28]], "sites_fractional": [["Si", 0.9974, 0.5042, 0.6324], ["Si", 0.1671, 0.8349, 0.6328], ["Si", 0.0045, 0.007, 0.6316], ["Si", 0.1636, 0.3376, 0.6341], ["Si", 0.3351, 0.6692, 0.6344], ["Si", 0.3308, 0.1732, 0.6353], ["Si", 0.5043, 0.5016, 0.634], ["Si", 0.6671, 0.8356, 0.6335], ["Si", 0.501, 0.0048, 0.6349], ["Si", 0.6653, 0.3353, 0.6337], ["Si", 0.8339, 0.6728, 0.6317], ["Si", 0.8303, 0.1679, 0.6332], ["C", 0.1682, 0.6682, 0.6187], ["C", 0.3334, 0.0044, 0.6204], ["C", 0.1679, 0.1741, 0.6181], ["C", 0.3352, 0.5023, 0.6203], ["C", 0.5002, 0.8371, 0.6196], ["C", 0.4999, 0.335, 0.6192], ["C", 0.6662, 0.6694, 0.6183], ["C", 0.8333, 0.0023, 0.6188], ["C", 0.665, 0.1691, 0.6189], ["C", 0.831, 0.503, 0.6186], ["C", 0.0024, 0.8375, 0.618], ["C", 0.9974, 0.3363, 0.619], ["Si", 0.1673, 0.6669, 0.5751], ["Si", 0.3335, 0.001, 0.5759], ["Si", 0.1673, 0.1684, 0.575], ["Si", 0.3338, 0.5002, 0.5758], ["Si", 0.4999, 0.8341, 0.5756], ["Si", 0.4997, 0.3334, 0.5755], ["Si", 0.6662, 0.6669, 0.5749], ["Si", 0.833, 0.0003, 0.5751], ["Si", 0.6659, 0.1668, 0.5753], ["Si", 0.8325, 0.5001, 0.5749], ["Si", 0.0006, 0.834, 0.5746], ["Si", 0.9995, 0.3335, 0.5752], ["C", 0.1667, 0.5, 0.5606], ["C", 0.3333, 0.8333, 0.5606], ["C", 0.1667, 1.0, 0.5606], ["C", 0.3333, 0.3333, 0.5606], ["C", 0.5, 0.6667, 0.5606], ["C", 0.5, 0.1667, 0.5606], ["C", 0.6667, 0.5, 0.5606], ["C", 0.8333, 0.8333, 0.5606], ["C", 0.6667, 1.0, 0.5606], ["C", 0.8333, 0.3333, 0.5606], ["C", 0.0, 0.6667, 0.5606], ["C", 0.0, 0.1667, 0.5606], ["Si", 0.1667, 0.5, 0.5168], ["Si", 0.3333, 0.8333, 0.5168], ["Si", 0.1667, 1.0, 0.5168], ["Si", 0.3333, 0.3333, 0.5168], ["Si", 0.5, 0.6667, 0.5168], ["Si", 0.5, 0.1667, 0.5168], ["Si", 0.6667, 0.5, 0.5168], ["Si", 0.8333, 0.8333, 0.5168], ["Si", 0.6667, 1.0, 0.5168], ["Si", 0.8333, 0.3333, 0.5168], ["Si", 0.0, 0.6667, 0.5168], ["Si", 0.0, 0.1667, 0.5168], ["C", 0.1667, 0.6667, 0.5023], ["C", 0.3333, 0.0, 0.5023], ["C", 0.1667, 0.1667, 0.5023], ["C", 0.3333, 0.5, 0.5023], ["C", 0.5, 0.8333, 0.5023], ["C", 0.5, 0.3333, 0.5023], ["C", 0.6667, 0.6667, 0.5023], ["C", 0.8333, 0.0, 0.5023], ["C", 0.6667, 0.1667, 0.5023], ["C", 0.8333, 0.5, 0.5023], ["C", 0.0, 0.8333, 0.5023], ["C", 0.0, 0.3333, 0.5023], ["Si", 0.1667, 0.6667, 0.4586], ["Si", 0.3333, 0.0, 0.4586], ["Si", 0.1667, 0.1667, 0.4586], ["Si", 0.3333, 0.5, 0.4586], ["Si", 0.5, 0.8333, 0.4586], ["Si", 0.5, 0.3333, 0.4586], ["Si", 0.6667, 0.6667, 0.4586], ["Si", 0.8333, 0.0, 0.4586], ["Si", 0.6667, 0.1667, 0.4586], ["Si", 0.8333, 0.5, 0.4586], ["Si", 0.0, 0.8333, 0.4586], ["Si", 0.0, 0.3333, 0.4586], ["C", 1.0, 0.5, 0.4442], ["C", 0.1667, 0.8333, 0.4442], ["C", 0.0, 0.0, 0.4442], ["C", 0.1667, 0.3333, 0.4442], ["C", 0.3333, 0.6667, 0.4442], ["C", 0.3333, 0.1667, 0.4442], ["C", 0.5, 0.5, 0.4442], ["C", 0.6667, 0.8333, 0.4442], ["C", 0.5, 1.0, 0.4442], ["C", 0.6667, 0.3333, 0.4442], ["C", 0.8333, 0.6667, 0.4442], ["C", 0.8333, 0.1667, 0.4442], ["Si", 1.0, 0.5, 0.4005], ["Si", 0.1667, 0.8333, 0.4005], ["Si", 0.0, 0.0, 0.4005], ["Si", 0.1667, 0.3333, 0.4005], ["Si", 0.3333, 0.6667, 0.4005], ["Si", 0.3333, 0.1667, 0.4005], ["Si", 0.5, 0.5, 0.4005], ["Si", 0.6667, 0.8333, 0.4005], ["Si", 0.5, 1.0, 0.4005], ["Si", 0.6667, 0.3333, 0.4005], ["Si", 0.8333, 0.6667, 0.4005], ["Si", 0.8333, 0.1667, 0.4005], ["C", 0.1667, 0.6667, 0.3859], ["C", 0.3333, 0.0, 0.3859], ["C", 0.1667, 0.1667, 0.3859], ["C", 0.3333, 0.5, 0.3859], ["C", 0.5, 0.8333, 0.3859], ["C", 0.5, 0.3333, 0.3859], ["C", 0.6667, 0.6667, 0.3859], ["C", 0.8333, 0.0, 0.3859], ["C", 0.6667, 0.1667, 0.3859], ["C", 0.8333, 0.5, 0.3859], ["C", 0.0, 0.8333, 0.3859], ["C", 0.0, 0.3333, 0.3859], ["H", 0.1667, 0.6667, 0.3612], ["H", 0.3333, 0.0, 0.3612], ["H", 0.1667, 0.1667, 0.3612], ["H", 0.3333, 0.5, 0.3612], ["H", 0.5, 0.8333, 0.3612], ["H", 0.5, 0.3333, 0.3612], ["H", 0.6667, 0.6667, 0.3612], ["H", 0.8333, 0.0, 0.3612], ["H", 0.6667, 0.1667, 0.3612], ["H", 0.8333, 0.5, 0.3612], ["H", 0.0, 0.8333, 0.3612], ["H", 0.0, 0.3333, 0.3612], ["Si", 0.002, 0.5034, 0.9992], ["Si", 0.1665, 0.8348, 0.0002], ["Si", 0.9988, 0.9997, 0.0003], ["Si", 0.1669, 0.3347, 0.9994], ["Si", 0.3384, 0.6702, 0.9995], ["Si", 0.3336, 0.1711, 0.0003], ["Si", 0.5001, 0.5017, 0.9995], ["Si", 0.6679, 0.8364, 0.9999], ["Si", 0.5023, 0.0043, 0.9993], ["Si", 0.6679, 0.3386, 0.0001], ["Si", 0.8352, 0.6689, 0.9999], ["Si", 0.8338, 0.1691, 0.9999], ["C", 0.1697, 0.6689, 0.0137], ["C", 0.334, 0.0027, 0.0139], ["C", 0.1657, 0.1679, 0.0143], ["C", 0.3342, 0.5012, 0.0141], ["C", 0.5024, 0.8374, 0.0144], ["C", 0.5006, 0.3366, 0.0146], ["C", 0.6672, 0.6683, 0.014], ["C", 0.8331, 0.0021, 0.0146], ["C", 0.6678, 0.1708, 0.0141], ["C", 0.8358, 0.5032, 0.0144], ["C", 0.0002, 0.8338, 0.0149], ["C", 0.001, 0.3359, 0.014], ["Si", 0.1673, 0.6669, 0.0578], ["Si", 0.3335, 0.0004, 0.0579], ["Si", 0.1664, 0.1669, 0.058], ["Si", 0.3335, 0.5001, 0.0579], ["Si", 0.5005, 0.8341, 0.058], ["Si", 0.5001, 0.3341, 0.0582], ["Si", 0.6667, 0.6668, 0.0579], ["Si", 0.8331, 0.0003, 0.0581], ["Si", 0.6668, 0.1674, 0.0579], ["Si", 0.8339, 0.5006, 0.0581], ["Si", 0.9999, 0.8332, 0.0583], ["Si", 0.0002, 0.3338, 0.0578], ["C", 0.1667, 0.5, 0.0726], ["C", 0.3333, 0.8333, 0.0726], ["C", 0.1667, 1.0, 0.0726], ["C", 0.3333, 0.3333, 0.0726], ["C", 0.5, 0.6667, 0.0726], ["C", 0.5, 0.1667, 0.0726], ["C", 0.6667, 0.5, 0.0726], ["C", 0.8333, 0.8333, 0.0726], ["C", 0.6667, 1.0, 0.0726], ["C", 0.8333, 0.3333, 0.0726], ["C", 0.0, 0.6667, 0.0726], ["C", 0.0, 0.1667, 0.0726], ["Si", 0.1667, 0.5, 0.1164], ["Si", 0.3333, 0.8333, 0.1164], ["Si", 0.1667, 1.0, 0.1164], ["Si", 0.3333, 0.3333, 0.1164], ["Si", 0.5, 0.6667, 0.1164], ["Si", 0.5, 0.1667, 0.1164], ["Si", 0.6667, 0.5, 0.1164], ["Si", 0.8333, 0.8333, 0.1164], ["Si", 0.6667, 1.0, 0.1164], ["Si", 0.8333, 0.3333, 0.1164], ["Si", 0.0, 0.6667, 0.1164], ["Si", 0.0, 0.1667, 0.1164], ["C", 0.1667, 0.6667, 0.1309], ["C", 0.3333, 0.0, 0.1309], ["C", 0.1667, 0.1667, 0.1309], ["C", 0.3333, 0.5, 0.1309], ["C", 0.5, 0.8333, 0.1309], ["C", 0.5, 0.3333, 0.1309], ["C", 0.6667, 0.6667, 0.1309], ["C", 0.8333, 0.0, 0.1309], ["C", 0.6667, 0.1667, 0.1309], ["C", 0.8333, 0.5, 0.1309], ["C", 0.0, 0.8333, 0.1309], ["C", 0.0, 0.3333, 0.1309], ["Si", 0.1667, 0.6667, 0.1745], ["Si", 0.3333, 0.0, 0.1745], ["Si", 0.1667, 0.1667, 0.1745], ["Si", 0.3333, 0.5, 0.1745], ["Si", 0.5, 0.8333, 0.1745], ["Si", 0.5, 0.3333, 0.1745], ["Si", 0.6667, 0.6667, 0.1745], ["Si", 0.8333, 0.0, 0.1745], ["Si", 0.6667, 0.1667, 0.1745], ["Si", 0.8333, 0.5, 0.1745], ["Si", 0.0, 0.8333, 0.1745], ["Si", 0.0, 0.3333, 0.1745], ["C", 1.0, 0.5, 0.1889], ["C", 0.1667, 0.8333, 0.1889], ["C", 0.0, 0.0, 0.1889], ["C", 0.1667, 0.3333, 0.1889], ["C", 0.3333, 0.6667, 0.1889], ["C", 0.3333, 0.1667, 0.1889], ["C", 0.5, 0.5, 0.1889], ["C", 0.6667, 0.8333, 0.1889], ["C", 0.5, 1.0, 0.1889], ["C", 0.6667, 0.3333, 0.1889], ["C", 0.8333, 0.6667, 0.1889], ["C", 0.8333, 0.1667, 0.1889], ["Si", 1.0, 0.5, 0.2327], ["Si", 0.1667, 0.8333, 0.2327], ["Si", 0.0, 0.0, 0.2327], ["Si", 0.1667, 0.3333, 0.2327], ["Si", 0.3333, 0.6667, 0.2327], ["Si", 0.3333, 0.1667, 0.2327], ["Si", 0.5, 0.5, 0.2327], ["Si", 0.6667, 0.8333, 0.2327], ["Si", 0.5, 1.0, 0.2327], ["Si", 0.6667, 0.3333, 0.2327], ["Si", 0.8333, 0.6667, 0.2327], ["Si", 0.8333, 0.1667, 0.2327], ["C", 0.1667, 0.6667, 0.2473], ["C", 0.3333, 0.0, 0.2473], ["C", 0.1667, 0.1667, 0.2473], ["C", 0.3333, 0.5, 0.2473], ["C", 0.5, 0.8333, 0.2473], ["C", 0.5, 0.3333, 0.2473], ["C", 0.6667, 0.6667, 0.2473], ["C", 0.8333, 0.0, 0.2473], ["C", 0.6667, 0.1667, 0.2473], ["C", 0.8333, 0.5, 0.2473], ["C", 0.0, 0.8333, 0.2473], ["C", 0.0, 0.3333, 0.2473], ["H", 0.1667, 0.6667, 0.272], ["H", 0.3333, 0.0, 0.272], ["H", 0.1667, 0.1667, 0.272], ["H", 0.3333, 0.5, 0.272], ["H", 0.5, 0.8333, 0.272], ["H", 0.5, 0.3333, 0.272], ["H", 0.6667, 0.6667, 0.272], ["H", 0.8333, 0.0, 0.272], ["H", 0.6667, 0.1667, 0.272], ["H", 0.8333, 0.5, 0.272], ["H", 0.0, 0.8333, 0.272], ["H", 0.0, 0.3333, 0.272], ["Ti", 0.67, 0.4917, 0.9348], ["Ti", 0.8446, 0.9957, 0.8288], ["O", 0.6614, 0.3319, 0.672], ["O", 0.9659, 0.0748, 0.7243], ["Sc", 0.6835, 0.0613, 0.9261], ["O", 0.5252, 0.5079, 0.6722], ["O", 0.2943, 0.2017, 0.7363], ["O", 0.4758, 0.8734, 0.8009], ["Sc", 0.994, 0.3349, 0.9337], ["Sc", 0.515, 0.668, 0.7019], ["Ti", 0.4645, 0.2015, 0.8788], ["O", 0.6372, 0.2751, 0.8537], ["Ti", 0.0889, 0.4936, 0.8047], ["Sc", 0.7554, 0.362, 0.7605], ["Sc", 0.5942, 0.8719, 0.7604], ["O", 0.4948, 0.0678, 0.9049], ["O", 0.4303, 0.7566, 0.7298], ["O", 0.7884, 0.0352, 0.79], ["Ti", 0.6937, 0.1729, 0.7007], ["O", 0.2668, 0.1236, 0.9048], ["O", 0.3203, 0.9629, 0.7337], ["O", 0.669, 0.8334, 0.9615], ["O", 0.8246, 0.5645, 0.8491], ["O", 0.3303, 0.7054, 0.8551], ["Sc", 0.0676, 0.4431, 0.7056], ["O", 0.7252, 0.0294, 0.8502], ["O", 0.0303, 0.0967, 0.8456], ["O", 0.8143, 0.2519, 0.9056], ["O", 0.669, 0.6738, 0.9158], ["O", 0.1634, 0.8348, 0.9622], ["O", 0.668, 0.3602, 0.9624], ["O", 0.1062, 0.677, 0.7976], ["Sc", 0.198, 0.4908, 0.8785], ["O", 0.9926, 0.5177, 0.6702], ["O", 0.1158, 0.2032, 0.7865], ["O", 0.6563, 0.0462, 0.7299], ["O", 0.6703, 0.8269, 0.6713], ["O", 0.5009, 0.5023, 0.9605], ["O", 0.0597, 0.5167, 0.9028], ["Sc", 0.6069, 0.0776, 0.8213], ["Ti", 0.9915, 0.6856, 0.6948], ["Sc", 0.9571, 0.1881, 0.7592], ["Sc", 0.2041, 0.1159, 0.8162], ["O", 0.0012, 0.8283, 0.7185], ["O", 0.3994, 0.284, 0.7895], ["O", 0.2677, 0.9954, 0.7869], ["Ti", 0.399, 0.8674, 0.8844], ["O", 0.1225, 0.8966, 0.8357], ["O", 0.5058, 0.0091, 0.6734], ["O", 0.9309, 0.7889, 0.7767], ["Ti", 0.8475, 0.856, 0.9344], ["O", 0.696, 0.7881, 0.7299], ["O", 0.5933, 0.2018, 0.7874], ["Sc", 0.1603, 0.1864, 0.6997], ["O", 0.0043, 0.5079, 0.9612], ["O", 0.5304, 0.8405, 0.9082], ["O", 0.9766, 0.8413, 0.9088], ["Sc", 0.1169, 0.8213, 0.7556], ["O", 0.5904, 0.7022, 0.7849], ["Sc", 0.0564, 0.0661, 0.8905], ["Sc", 0.3462, 0.8434, 0.7014], ["O", 0.984, 0.983, 0.9631], ["O", 0.8461, 0.689, 0.6696], ["O", 0.1066, 0.6531, 0.7239], ["O", 0.2714, 0.5137, 0.7985], ["O", 0.5383, 0.5451, 0.8417], ["O", 0.575, 0.2571, 0.7283], ["Sc", 0.4609, 0.6642, 0.8193], ["O", 0.368, 0.5325, 0.9085], ["O", 0.0161, 0.0183, 0.6689], ["O", 0.3205, 0.188, 0.6722], ["O", 0.9387, 0.3666, 0.7817], ["O", 0.1257, 0.2859, 0.9016], ["Sc", 0.9407, 0.7315, 0.8198], ["O", 0.3682, 0.2281, 0.8477], ["O", 0.2423, 0.8205, 0.9065], ["O", 0.8334, 0.1718, 0.962], ["Sc", 0.7098, 0.6417, 0.8697], ["O", 0.8143, 0.1626, 0.6709], ["Ti", 0.5977, 0.422, 0.7052], ["O", 0.3432, 0.6735, 0.6727], ["Sc", 0.7222, 0.6537, 0.7599], ["O", 0.166, 0.3337, 0.9615], ["O", 0.851, 0.0001, 0.9114], ["O", 0.8069, 0.8107, 0.8393], ["Sc", 0.0324, 0.6785, 0.9282], ["O", 0.1505, 0.3574, 0.7337], ["Sc", 0.3269, 0.0091, 0.9373], ["Ti", 0.4943, 0.68, 0.9331], ["O", 0.8634, 0.3175, 0.7231], ["O", 0.8349, 0.6682, 0.9614], ["Sc", 0.3109, 0.3217, 0.9288], ["O", 0.774, 0.5346, 0.7235], ["O", 0.7233, 0.498, 0.7874], ["O", 0.0335, 0.4375, 0.8443], ["O", 0.3337, 0.1784, 0.9625], ["Sc", 0.2991, 0.3681, 0.7642], ["Sc", 0.5688, 0.3776, 0.8195], ["Sc", 0.2781, 0.856, 0.8197], ["O", 0.1484, 0.3415, 0.6721], ["Sc", 0.8545, 0.412, 0.875], ["O", 0.3629, 0.6742, 0.962], ["Sc", 0.86, 0.8959, 0.7001], ["Ti", 0.4006, 0.1385, 0.7562], ["O", 0.8192, 0.5333, 0.9088], ["O", 0.5051, 0.0124, 0.9615], ["O", 0.5072, 0.4953, 0.7315], ["O", 0.5236, 0.3654, 0.9062], ["O", 0.4248, 0.9967, 0.8505], ["O", 0.1624, 0.8169, 0.6711]]}, "structure_after_r2scan": {"lattice_angstrom": [[9.228, 5.328, 0.0], [-9.228, 5.328, 0.0], [0.0, 0.0, 43.28]], "sites_fractional": [["Si", 0.9975, 0.5005, 0.6321], ["Si", 0.1672, 0.8315, 0.6327], ["Si", 0.0042, 0.0033, 0.6316], ["Si", 0.1632, 0.3343, 0.6341], ["Si", 0.3356, 0.6661, 0.634], ["Si", 0.3313, 0.1709, 0.6353], ["Si", 0.5045, 0.4983, 0.6336], ["Si", 0.6671, 0.8321, 0.6335], ["Si", 0.5009, 0.0015, 0.6345], ["Si", 0.6649, 0.3316, 0.6335], ["Si", 0.8339, 0.6694, 0.6317], ["Si", 0.8302, 0.1647, 0.6331], ["C", 0.1682, 0.6654, 0.6187], ["C", 0.3333, 0.0018, 0.6206], ["C", 0.1676, 0.1709, 0.6183], ["C", 0.335, 0.4991, 0.6202], ["C", 0.5006, 0.8345, 0.6195], ["C", 0.5, 0.332, 0.619], ["C", 0.6665, 0.6667, 0.6183], ["C", 0.8334, 0.9995, 0.6189], ["C", 0.6653, 0.1662, 0.6188], ["C", 0.831, 0.5, 0.6186], ["C", 0.0026, 0.8346, 0.618], ["C", 0.9973, 0.3332, 0.619], ["Si", 0.1673, 0.6664, 0.575], ["Si", 0.3334, 0.0006, 0.5758], ["Si", 0.1672, 0.1679, 0.5751], ["Si", 0.3336, 0.4995, 0.5757], ["Si", 0.5001, 0.8336, 0.5755], ["Si", 0.4997, 0.3328, 0.5753], ["Si", 0.6664, 0.6664, 0.5749], ["Si", 0.833, 0.9998, 0.5752], ["Si", 0.666, 0.1663, 0.5752], ["Si", 0.8323, 0.4995, 0.575], ["Si", 0.0007, 0.8336, 0.5747], ["Si", 0.9994, 0.333, 0.5752], ["C", 0.1667, 0.5, 0.5606], ["C", 0.3333, 0.8333, 0.5606], ["C", 0.1667, 1.0, 0.5606], ["C", 0.3333, 0.3333, 0.5606], ["C", 0.5, 0.6667, 0.5606], ["C", 0.5, 0.1667, 0.5606], ["C", 0.6667, 0.5, 0.5606], ["C", 0.8333, 0.8333, 0.5606], ["C", 0.6667, 1.0, 0.5606], ["C", 0.8333, 0.3333, 0.5606], ["C", 0.0, 0.6667, 0.5606], ["C", 0.0, 0.1667, 0.5606], ["Si", 0.1667, 0.5, 0.5168], ["Si", 0.3333, 0.8333, 0.5168], ["Si", 0.1667, 1.0, 0.5168], ["Si", 0.3333, 0.3333, 0.5168], ["Si", 0.5, 0.6667, 0.5168], ["Si", 0.5, 0.1667, 0.5168], ["Si", 0.6667, 0.5, 0.5168], ["Si", 0.8333, 0.8333, 0.5168], ["Si", 0.6667, 1.0, 0.5168], ["Si", 0.8333, 0.3333, 0.5168], ["Si", 0.0, 0.6667, 0.5168], ["Si", 0.0, 0.1667, 0.5168], ["C", 0.1667, 0.6667, 0.5023], ["C", 0.3333, 0.0, 0.5023], ["C", 0.1667, 0.1667, 0.5023], ["C", 0.3333, 0.5, 0.5023], ["C", 0.5, 0.8333, 0.5023], ["C", 0.5, 0.3333, 0.5023], ["C", 0.6667, 0.6667, 0.5023], ["C", 0.8333, 0.0, 0.5023], ["C", 0.6667, 0.1667, 0.5023], ["C", 0.8333, 0.5, 0.5023], ["C", 0.0, 0.8333, 0.5023], ["C", 0.0, 0.3333, 0.5023], ["Si", 0.1667, 0.6667, 0.4586], ["Si", 0.3333, 0.0, 0.4586], ["Si", 0.1667, 0.1667, 0.4586], ["Si", 0.3333, 0.5, 0.4586], ["Si", 0.5, 0.8333, 0.4586], ["Si", 0.5, 0.3333, 0.4586], ["Si", 0.6667, 0.6667, 0.4586], ["Si", 0.8333, 0.0, 0.4586], ["Si", 0.6667, 0.1667, 0.4586], ["Si", 0.8333, 0.5, 0.4586], ["Si", 0.0, 0.8333, 0.4586], ["Si", 0.0, 0.3333, 0.4586], ["C", 1.0, 0.5, 0.4442], ["C", 0.1667, 0.8333, 0.4442], ["C", 0.0, 0.0, 0.4442], ["C", 0.1667, 0.3333, 0.4442], ["C", 0.3333, 0.6667, 0.4442], ["C", 0.3333, 0.1667, 0.4442], ["C", 0.5, 0.5, 0.4442], ["C", 0.6667, 0.8333, 0.4442], ["C", 0.5, 1.0, 0.4442], ["C", 0.6667, 0.3333, 0.4442], ["C", 0.8333, 0.6667, 0.4442], ["C", 0.8333, 0.1667, 0.4442], ["Si", 1.0, 0.5, 0.4005], ["Si", 0.1667, 0.8333, 0.4005], ["Si", 0.0, 0.0, 0.4005], ["Si", 0.1667, 0.3333, 0.4005], ["Si", 0.3333, 0.6667, 0.4005], ["Si", 0.3333, 0.1667, 0.4005], ["Si", 0.5, 0.5, 0.4005], ["Si", 0.6667, 0.8333, 0.4005], ["Si", 0.5, 1.0, 0.4005], ["Si", 0.6667, 0.3333, 0.4005], ["Si", 0.8333, 0.6667, 0.4005], ["Si", 0.8333, 0.1667, 0.4005], ["C", 0.1667, 0.6667, 0.3859], ["C", 0.3333, 0.0, 0.3859], ["C", 0.1667, 0.1667, 0.3859], ["C", 0.3333, 0.5, 0.3859], ["C", 0.5, 0.8333, 0.3859], ["C", 0.5, 0.3333, 0.3859], ["C", 0.6667, 0.6667, 0.3859], ["C", 0.8333, 0.0, 0.3859], ["C", 0.6667, 0.1667, 0.3859], ["C", 0.8333, 0.5, 0.3859], ["C", 0.0, 0.8333, 0.3859], ["C", 0.0, 0.3333, 0.3859], ["H", 0.1667, 0.6667, 0.3612], ["H", 0.3333, 0.0, 0.3612], ["H", 0.1667, 0.1667, 0.3612], ["H", 0.3333, 0.5, 0.3612], ["H", 0.5, 0.8333, 0.3612], ["H", 0.5, 0.3333, 0.3612], ["H", 0.6667, 0.6667, 0.3612], ["H", 0.8333, 0.0, 0.3612], ["H", 0.6667, 0.1667, 0.3612], ["H", 0.8333, 0.5, 0.3612], ["H", 0.0, 0.8333, 0.3612], ["H", 0.0, 0.3333, 0.3612], ["Si", 0.0005, 0.5, 0.9994], ["Si", 0.1648, 0.8312, 0.0002], ["Si", 0.9973, 0.9964, 0.0004], ["Si", 0.1659, 0.3315, 0.9995], ["Si", 0.3371, 0.6668, 0.9997], ["Si", 0.3323, 0.1675, 0.0003], ["Si", 0.4988, 0.4984, 0.9997], ["Si", 0.6666, 0.8331, 0.9999], ["Si", 0.501, 0.0008, 0.9994], ["Si", 0.6665, 0.3351, 0.0003], ["Si", 0.8334, 0.6652, 0.0001], ["Si", 0.8321, 0.1653, 0.0001], ["C", 0.1685, 0.6659, 0.0137], ["C", 0.3328, 0.9996, 0.0138], ["C", 0.1647, 0.1649, 0.0142], ["C", 0.333, 0.4984, 0.0141], ["C", 0.5012, 0.8345, 0.0143], ["C", 0.4993, 0.3334, 0.0146], ["C", 0.666, 0.6655, 0.0139], ["C", 0.832, 0.9992, 0.0146], ["C", 0.6665, 0.1677, 0.0141], ["C", 0.8344, 0.5001, 0.0145], ["C", 0.999, 0.831, 0.0148], ["C", 0.9998, 0.3329, 0.0138], ["Si", 0.1671, 0.6663, 0.0578], ["Si", 0.3332, 0.9998, 0.0578], ["Si", 0.1661, 0.1662, 0.058], ["Si", 0.3333, 0.4995, 0.0579], ["Si", 0.5003, 0.8337, 0.058], ["Si", 0.4997, 0.3334, 0.0582], ["Si", 0.6664, 0.6663, 0.0579], ["Si", 0.8328, 0.9997, 0.0581], ["Si", 0.6665, 0.1668, 0.0579], ["Si", 0.8337, 0.5, 0.0581], ["Si", 0.9996, 0.8326, 0.0582], ["Si", 1.0, 0.3332, 0.0578], ["C", 0.1667, 0.5, 0.0726], ["C", 0.3333, 0.8333, 0.0726], ["C", 0.1667, 1.0, 0.0726], ["C", 0.3333, 0.3333, 0.0726], ["C", 0.5, 0.6667, 0.0726], ["C", 0.5, 0.1667, 0.0726], ["C", 0.6667, 0.5, 0.0726], ["C", 0.8333, 0.8333, 0.0726], ["C", 0.6667, 1.0, 0.0726], ["C", 0.8333, 0.3333, 0.0726], ["C", 0.0, 0.6667, 0.0726], ["C", 0.0, 0.1667, 0.0726], ["Si", 0.1667, 0.5, 0.1164], ["Si", 0.3333, 0.8333, 0.1164], ["Si", 0.1667, 1.0, 0.1164], ["Si", 0.3333, 0.3333, 0.1164], ["Si", 0.5, 0.6667, 0.1164], ["Si", 0.5, 0.1667, 0.1164], ["Si", 0.6667, 0.5, 0.1164], ["Si", 0.8333, 0.8333, 0.1164], ["Si", 0.6667, 1.0, 0.1164], ["Si", 0.8333, 0.3333, 0.1164], ["Si", 0.0, 0.6667, 0.1164], ["Si", 0.0, 0.1667, 0.1164], ["C", 0.1667, 0.6667, 0.1309], ["C", 0.3333, 0.0, 0.1309], ["C", 0.1667, 0.1667, 0.1309], ["C", 0.3333, 0.5, 0.1309], ["C", 0.5, 0.8333, 0.1309], ["C", 0.5, 0.3333, 0.1309], ["C", 0.6667, 0.6667, 0.1309], ["C", 0.8333, 0.0, 0.1309], ["C", 0.6667, 0.1667, 0.1309], ["C", 0.8333, 0.5, 0.1309], ["C", 0.0, 0.8333, 0.1309], ["C", 0.0, 0.3333, 0.1309], ["Si", 0.1667, 0.6667, 0.1745], ["Si", 0.3333, 0.0, 0.1745], ["Si", 0.1667, 0.1667, 0.1745], ["Si", 0.3333, 0.5, 0.1745], ["Si", 0.5, 0.8333, 0.1745], ["Si", 0.5, 0.3333, 0.1745], ["Si", 0.6667, 0.6667, 0.1745], ["Si", 0.8333, 0.0, 0.1745], ["Si", 0.6667, 0.1667, 0.1745], ["Si", 0.8333, 0.5, 0.1745], ["Si", 0.0, 0.8333, 0.1745], ["Si", 0.0, 0.3333, 0.1745], ["C", 1.0, 0.5, 0.1889], ["C", 0.1667, 0.8333, 0.1889], ["C", 0.0, 0.0, 0.1889], ["C", 0.1667, 0.3333, 0.1889], ["C", 0.3333, 0.6667, 0.1889], ["C", 0.3333, 0.1667, 0.1889], ["C", 0.5, 0.5, 0.1889], ["C", 0.6667, 0.8333, 0.1889], ["C", 0.5, 1.0, 0.1889], ["C", 0.6667, 0.3333, 0.1889], ["C", 0.8333, 0.6667, 0.1889], ["C", 0.8333, 0.1667, 0.1889], ["Si", 1.0, 0.5, 0.2327], ["Si", 0.1667, 0.8333, 0.2327], ["Si", 0.0, 0.0, 0.2327], ["Si", 0.1667, 0.3333, 0.2327], ["Si", 0.3333, 0.6667, 0.2327], ["Si", 0.3333, 0.1667, 0.2327], ["Si", 0.5, 0.5, 0.2327], ["Si", 0.6667, 0.8333, 0.2327], ["Si", 0.5, 1.0, 0.2327], ["Si", 0.6667, 0.3333, 0.2327], ["Si", 0.8333, 0.6667, 0.2327], ["Si", 0.8333, 0.1667, 0.2327], ["C", 0.1667, 0.6667, 0.2473], ["C", 0.3333, 0.0, 0.2473], ["C", 0.1667, 0.1667, 0.2473], ["C", 0.3333, 0.5, 0.2473], ["C", 0.5, 0.8333, 0.2473], ["C", 0.5, 0.3333, 0.2473], ["C", 0.6667, 0.6667, 0.2473], ["C", 0.8333, 0.0, 0.2473], ["C", 0.6667, 0.1667, 0.2473], ["C", 0.8333, 0.5, 0.2473], ["C", 0.0, 0.8333, 0.2473], ["C", 0.0, 0.3333, 0.2473], ["H", 0.1667, 0.6667, 0.272], ["H", 0.3333, 0.0, 0.272], ["H", 0.1667, 0.1667, 0.272], ["H", 0.3333, 0.5, 0.272], ["H", 0.5, 0.8333, 0.272], ["H", 0.5, 0.3333, 0.272], ["H", 0.6667, 0.6667, 0.272], ["H", 0.8333, 0.0, 0.272], ["H", 0.6667, 0.1667, 0.272], ["H", 0.8333, 0.5, 0.272], ["H", 0.0, 0.8333, 0.272], ["H", 0.0, 0.3333, 0.272], ["Ti", 0.6691, 0.4852, 0.9351], ["Ti", 0.8388, 0.9777, 0.8286], ["O", 0.6586, 0.3231, 0.6718], ["O", 0.9634, 0.0607, 0.7243], ["Sc", 0.6793, 0.0504, 0.9268], ["O", 0.5255, 0.5016, 0.6718], ["O", 0.286, 0.1827, 0.7365], ["O", 0.471, 0.8545, 0.8012], ["Sc", 0.9915, 0.3272, 0.9343], ["Sc", 0.5121, 0.6562, 0.7011], ["Ti", 0.46, 0.1905, 0.8793], ["O", 0.6316, 0.2604, 0.854], ["Ti", 0.0805, 0.474, 0.805], ["Sc", 0.7468, 0.3415, 0.7605], ["Sc", 0.5901, 0.8545, 0.7601], ["O", 0.4911, 0.0569, 0.9045], ["O", 0.4263, 0.7423, 0.7297], ["O", 0.7863, 0.013, 0.7893], ["Ti", 0.687, 0.1578, 0.7003], ["O", 0.2656, 0.1148, 0.9048], ["O", 0.3139, 0.9451, 0.7339], ["O", 0.6671, 0.8283, 0.9614], ["O", 0.8127, 0.5453, 0.8492], ["O", 0.3253, 0.6901, 0.8557], ["Sc", 0.0574, 0.4259, 0.7055], ["O", 0.7204, 0.0146, 0.8497], ["O", 0.0247, 0.0775, 0.8454], ["O", 0.8107, 0.2402, 0.9059], ["O", 0.6671, 0.6656, 0.9157], ["O", 0.1614, 0.8287, 0.9622], ["O", 0.6664, 0.3537, 0.9625], ["O", 0.0975, 0.6564, 0.7982], ["Sc", 0.1933, 0.4781, 0.8788], ["O", 0.9919, 0.5102, 0.6701], ["O", 0.1128, 0.1862, 0.7863], ["O", 0.6491, 0.0282, 0.7289], ["O", 0.669, 0.8206, 0.6714], ["O", 0.4997, 0.4977, 0.9606], ["O", 0.0557, 0.5056, 0.903], ["Sc", 0.5974, 0.0585, 0.8216], ["Ti", 0.9934, 0.6772, 0.6939], ["Sc", 0.9545, 0.1706, 0.7594], ["Sc", 0.1992, 0.0984, 0.8159], ["O", 0.9976, 0.8146, 0.719], ["O", 0.3956, 0.2681, 0.7891], ["O", 0.2614, 0.9771, 0.7871], ["Ti", 0.394, 0.854, 0.8844], ["O", 0.1147, 0.8759, 0.8356], ["O", 0.5054, 0.0038, 0.6732], ["O", 0.9226, 0.7678, 0.7768], ["Ti", 0.8458, 0.8477, 0.9347], ["O", 0.6922, 0.7717, 0.7296], ["O", 0.5863, 0.1803, 0.7869], ["Sc", 0.1579, 0.1773, 0.6994], ["O", 0.0019, 0.5016, 0.9613], ["O", 0.5263, 0.83, 0.9084], ["O", 0.9773, 0.835, 0.9096], ["Sc", 0.1094, 0.8016, 0.7556], ["O", 0.5795, 0.6795, 0.784], ["Sc", 0.0523, 0.0555, 0.8907], ["Sc", 0.3486, 0.8349, 0.7009], ["O", 0.9816, 0.9776, 0.9631], ["O", 0.8474, 0.6839, 0.6697], ["O", 0.0981, 0.6357, 0.7242], ["O", 0.263, 0.4951, 0.7988], ["O", 0.5297, 0.5269, 0.8415], ["O", 0.5664, 0.2378, 0.7279], ["Sc", 0.4536, 0.648, 0.8188], ["O", 0.3651, 0.523, 0.9087], ["O", 0.0152, 0.0105, 0.6691], ["O", 0.3239, 0.1881, 0.6724], ["O", 0.9302, 0.3452, 0.7822], ["O", 0.1228, 0.275, 0.9017], ["Sc", 0.9317, 0.711, 0.8198], ["O", 0.3632, 0.2105, 0.8472], ["O", 0.238, 0.8088, 0.9066], ["O", 0.8305, 0.1652, 0.9621], ["Sc", 0.6995, 0.6238, 0.8698], ["O", 0.8147, 0.1579, 0.6709], ["Ti", 0.586, 0.4027, 0.7048], ["O", 0.345, 0.6695, 0.6722], ["Sc", 0.7148, 0.634, 0.7593], ["O", 0.1648, 0.3288, 0.9614], ["O", 0.8478, 0.99, 0.9112], ["O", 0.7978, 0.7921, 0.8392], ["Sc", 0.0309, 0.6691, 0.9285], ["O", 0.1445, 0.3423, 0.7338], ["Sc", 0.3244, 0.0003, 0.9374], ["Ti", 0.491, 0.6699, 0.9337], ["O", 0.8556, 0.3025, 0.7233], ["O", 0.8307, 0.6616, 0.9615], ["Sc", 0.3079, 0.3129, 0.9292], ["O", 0.7601, 0.5163, 0.7233], ["O", 0.7157, 0.4783, 0.7873], ["O", 0.0275, 0.4223, 0.8449], ["O", 0.3318, 0.1716, 0.9623], ["Sc", 0.2964, 0.3542, 0.7638], ["Sc", 0.5623, 0.3624, 0.8199], ["Sc", 0.2698, 0.8366, 0.8198], ["O", 0.1466, 0.3344, 0.6722], ["Sc", 0.8498, 0.3983, 0.8753], ["O", 0.3603, 0.6681, 0.962], ["Sc", 0.8575, 0.8824, 0.6998], ["Ti", 0.3938, 0.1206, 0.7562], ["O", 0.8181, 0.5244, 0.9091], ["O", 0.5024, 0.0062, 0.9615], ["O", 0.4948, 0.4771, 0.731], ["O", 0.5226, 0.358, 0.9059], ["O", 0.4174, 0.9791, 0.8501], ["O", 0.163, 0.8113, 0.6712]]}, "definitions": "The barrier for holes is the channel's valence edge less the insulator's, and that for electrons is the insulator's conduction edge less the channel's. By our own rule, the glass's valence edge passes over one filled level for every 20 anions, which in oxides usually puts it 0.2 to 0.7 eV under the highest, and with nitrogen can put it further. Its conduction edge passes over up to as many empty levels that are spread over fewer than ten atoms.", "run_times": ["r²SCAN and HSE06 on the channel's crystal (8 atoms): 8 s on 16 vCPUs (Intel Xeon).", "melt, quench and vibrations of the glass with PET-MAD, 6 runs (106 atoms): 1,505 to 1,633 s each on 4 vCPUs (AMD EPYC).", "r²SCAN relaxation of the glass in the DFT code, 6 runs (106 atoms): 183 to 1,069 s each on 16 vCPUs (Intel Xeon).", "levels of the glass in the DFT code, once with HSE06 and twice with dielectric-dependent PBE0, 6 runs (106 atoms): 394 to 716 s each on 16 vCPUs (Intel Xeon).", "melt and quench of the insulator on the channel with PET-MAD, 10 runs (278 atoms): 674 to 1,589 s each on 16 vCPUs (AMD EPYC, Intel Xeon).", "r²SCAN relaxation of the stack in the DFT code, 10 runs (374 atoms): 216 to 504 s each on 16 vCPUs (Intel Xeon)."]}